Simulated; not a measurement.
{"formula": "Ba4Pt2In3", "space_group": "C2/m", "property": "relaxed structure and formation energy", "method": {"name": "r²SCAN", "program": "our DFT code", "known_error": "On alloys and other crystals with few anions or none in our tests, it missed measured formation enthalpies by 0.05 eV per atom and volumes by 1.5% on average. Its competing phases and elements may have used any of our builds. Put on one zero, their energies agreed within 0.13 meV per atom in nine of ten, but about one magnetic run in fifty ended in another state."}, "notes": ["The values with spin–orbit coupling rest on a further run, with no atom moved. All the others leave it out. In our tests on six compounds, our DFT code and VASP differed by 0.01 eV per atom on average in the coupling's effect on the formation energy.", "The hull is built from a list of measured and predicted phases of these elements, in the same method. Most of those were relaxed by a learned potential and then loosely by DFT, which in a few left the potential's cell as it was.", "In our tests the cohesive energies of 22 transition metals missed by 0.4 eV per atom on average, and a compound carries its elements' errors in proportion.", "The states at the Fermi level are averaged over about 0.1 eV.", "A label such as Ba1 counts that element's sites, in the structure's order.", "The formation energy is relative to bcc Ba, fcc Pt and tetragonal In.", "Our list of phases has no other structure of this formula, so none was compared."], "structure": {"cell": {"a": 17.94, "b": 4.405, "c": 8.242, "beta": 110.89}, "sites": [["Ba", "4i", 0.2262, 0, 0.179], ["Ba", "4i", 0.4261, 0, 0.6279], ["Pt", "4i", 0.4057, 0, 0.0504], ["In", "2a", 0, 0, 0], ["In", "4i", 0.0981, 0, 0.7428]], "relaxed_in": "r²SCAN", "before_relaxation": {"source": "a calculated one from the Alexandria database", "space_group": "C2/m", "cell": {"a": 18.151, "b": 4.419, "c": 8.277, "beta": 110.91}, "sites": [["Ba", "4i", 0.2265, 0, 0.1824], ["Ba", "4i", 0.4261, 0, 0.6299], ["Pt", "4i", 0.4052, 0, 0.0478], ["In", "2a", 0, 0, 0], ["In", "4i", 0.0989, 0, 0.7409]]}}, "values": {"formation_energy_eV_per_atom": -0.653, "energy_above_hull_meV_per_atom": 93, "cohesive_energy_eV_per_atom": 3.62, "band_gap_eV": 0.0, "states_at_fermi_level_per_eV_per_atom": 0.5, "unenhanced_sommerfeld_coefficient_mJ_per_K2_per_mol_of_atoms": 1.18, "density_g_per_cm3": 7.01, "volume_Å3_per_atom": 33.8, "magnetic_order": "none", "formation_energy_with_spin_orbit_eV_per_atom": -0.636, "band_gap_with_spin_orbit_eV": 0.0, "states_at_fermi_level_with_spin_orbit_per_eV_per_atom": 0.51, "dimensions_of_bonding": 3, "is_polar": false, "nearest_neighbours_Å": {"Pt–In": 2.8, "Ba–Pt": 3.23}, "neighbours": {"Ba1": "3 Pt (2 at 3.29 and 1 at 3.73 Å), 4 In (1 at 3.51, 2 at 3.71 and 1 at 3.79 Å) and 5 Ba (2 at 4.01, 1 at 4.13 and 2 at 4.24 Å)", "Ba2": "2 Pt at 3.23 and 3.63 Å, 6 In (2 at 3.62, 2 at 3.63 and 2 at 3.66 Å) and 4 Ba (1 at 3.93, 1 at 4.13 and 2 at 4.24 Å)", "Pt": "4 In (2 at 2.80 and 2 at 2.90 Å) and 5 Ba at 3.23 to 3.73 Å", "In1": "4 Pt at 2.90 Å, 2 In at 3.20 Å and 6 Ba (4 at 3.62 and 2 at 3.79 Å) [distorted icosahedron]", "In2": "2 Pt at 2.80 Å (104° apart), 1 In at 3.20 Å and 7 Ba at 3.51 to 3.71 Å"}, "shortest_distances_of_other_pairs_Å": {"Pt–Pt": 3.76}, "lowest_mixture_of_other_formulas": [{"formula": "BaIn2", "space_group": "Imma", "share_of_atoms": 0.5, "formation_energy_eV_per_atom": -0.655, "structure_is_from": "the Materials Project"}, {"formula": "BaPt", "space_group": "P6_3/mmc", "share_of_atoms": 0.333, "formation_energy_eV_per_atom": -0.893, "structure_is_from": "the Materials Project"}, {"formula": "Ba2Pt", "space_group": "R-3m", "share_of_atoms": 0.167, "formation_energy_eV_per_atom": -0.723, "structure_is_from": "Alexandria"}], "energy_above_that_mixture_meV_per_atom": 93}, "notes_on_the_results": {"notes": ["DFT reaches this structure both by itself and after a learned potential has taken the relaxation's first steps. No distortion of lower symmetry was looked for, except any that an order of spins or orbitals brings, so the crystal may be unstable against one.", "No moments survive from a start with parallel spins."]}, "run_times": {"relaxation_and_ground_state": ["The learned potential PET-MAD, first guess at the structure, which DFT may not use (9 atoms): 17 s on 4 vCPUs (Intel Xeon).", "Our DFT code, r²SCAN single point, 3 runs (9 atoms): from 11 s (135 k-points, light settings) to 31 s (36 k-points, spin-polarised) on 4 vCPUs (AMD EPYC), summing to 69 s.", "Our DFT code, r²SCAN single point, 2 runs (9 atoms): 10 s (405 k-points) and 10 s (135 k-points, spin-polarised, light settings) on 16 vCPUs (AMD EPYC).", "Our DFT code, r²SCAN relaxation, 2 runs (9 atoms): 11 s (135 k-points, 7 steps) and 19 s (48 k-points, spin-polarised, 4 steps) on 16 vCPUs (AMD EPYC).", "Our DFT code, r²SCAN single point with band energies (9 atoms, 160 k-points, bands at 214 k-points): 16 s on 16 vCPUs (AMD EPYC).", "Our DFT code, r²SCAN single point with density of states (9 atoms, 80 k-points, 640-point k-mesh for the density of states): 13 s on 16 vCPUs (AMD EPYC).", "Our DFT code, r²SCAN+SOC single point with density of states (9 atoms, 80 k-points, 640-point k-mesh for the density of states): 37 s on 16 vCPUs (AMD EPYC).", "Together these used 37 vCPU-minutes."]}}